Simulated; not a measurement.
{"formula": "GaPO2S2", "space_group": "C2", "property": "second-order optical susceptibility", "method": {"name": "r²SCAN perturbation theory to third order, for the electrons at low frequency with the ions held", "program": "The DFT code, with our own scripts for the figures over directions", "known_error": "In our tests on 17 crystals with gaps over 1.5 eV in r²SCAN, a main entry was typically 15% from the one measured with infrared light and at worst 3 times it, in NaNO₂, and small entries were far rougher."}, "notes": ["The response has local fields but no excitons, and keeps r²SCAN's own gap, which is about 3.7 eV on its k-mesh, though a mesh can miss the band edges.", "d is half of χ⁽²⁾, in Voigt's notation with x along a, y along b and z normal to both. Symmetry, and Kleinman's at low frequency, gives the entries that aren't listed, and all change sign in the inverted crystal.", "A powder's d is Kurtz and Perry's root mean square over orientations, which ignores phase matching. The largest d is a size, without its sign.", "Miller's ratio is the powder's d over the cube of the mean linear susceptibility.", "The remaining notes are on the crystal's structure and ground state.", "The gap in r²SCAN is typically 20 to 30% too narrow, by our tests."], "values": {"powder_d_pm_per_V": 4.21, "largest_d_with_pump_and_harmonic_polarised_alike_pm_per_V": 5.88, "light_polarised_for_that_d": "at θ = 37° from z and φ = 68° from x", "d_pm_per_V": {"d23": -4.47, "d16": 3.93, "d14": -2.64, "d22": 0.88}, "refractive_indices_for_light_polarised": {"at θ = 30° from z and φ = 180° from x": 1.858, "along b": 1.886, "at θ = 60° from z and φ = 0° from x": 1.995}, "miller_ratio_pm_per_V": 0.223}, "structure": {"cell": {"a": 7.231, "b": 8.285, "c": 4.821, "beta": 128.29}, "sites": [["Ga", "2a", 0, 0, 0], ["P", "2b", 0, 0.2369, 0.5], ["O", "4c", 0.1255, 0.1356, 0.8394], ["S", "4c", 0.2332, 0.3713, 0.49]], "relaxed_in": "r²SCAN", "starting_structure": "a calculated one from the Open Quantum Materials Database"}, "ground_state": {"method": "r²SCAN", "program": "dft", "energy_above_hull_meV_per_atom": 77, "magnetic_order": "none"}, "run_times": {"this_property": ["r²SCAN DFPT Raman tensors and χ⁽²⁾ with their ground state (6 atoms, 36 k-points, 252-point k-mesh for the density and further k-points of its own for the field's response): 55 s on 16 vCPUs (Intel Xeon)."]}}